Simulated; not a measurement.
{"formula": "Ru", "space_group": "P6_3/mmc", "property": "dilute substitutional solute", "of": {"solute": "Al"}, "method": {"name": "r²SCAN supercell, relaxed in a fixed cell and corrected for its strain", "program": "dft", "known_error": "In pure non-magnetic metals, plain r²SCAN missed 22 measured heats of solution by 0.13 eV on average and up to 0.5, 32 changes of volume by 0.6 Å³ and up to 3.8, with transition metals' the worst, and 18 bindings with a vacancy by 0.07 eV and up to 0.2, and all three heats at saturation were 0.3 to 0.7 eV too high."}, "notes": ["One atom of Al took the place of one of Ru in a supercell of 48 atoms that repeats every 9.4 Å, and the atoms were relaxed in the fixed cell.", "No site between the atoms was calculated. Each relaxation kept its starting symmetry, so a lower form with less would have been missed. Zero-point motion and the entropy of vibrations are left out."], "values": {"replaces": "Ru", "heat_of_solution_from_its_element_eV": -0.68, "heat_of_solution_at_saturation_eV": 0.75, "change_of_volume_Å3_per_solute_atom": 0.7, "strongest_binding_with_a_neighbouring_vacancy_eV": 0.21}, "structure": {"cell": {"a": 2.704, "c": 4.261}, "sites": [["Ru", "2c", "1/3", "2/3", 0.25]], "relaxed_in": "r²SCAN", "starting_structure": "a measured one from the Crystallography Open Database"}, "ground_state": {"method": "r²SCAN", "program": "dft", "energy_above_hull_meV_per_atom": 0, "magnetic_order": "none"}, "notes_on_the_results": {"notes": ["Its heat of solution is −0.68 eV, counted from fcc Al (space group Fm-3m), so dissolving it gives off heat. At saturation the heat is 0.75 eV, with a chemical potential, counted from the element at 0 K, of −1.42 eV for Al, in equilibrium with solid RuAl from the Materials Project. The higher that is, the less dissolves.", "Relaxing moves the nearest atoms: 12 Ru by 0.02 Å outwards on average. By the cell's stress and the host's bulk modulus, each atom of Al would swell the crystal by 0.7 Å³, or 5% of a mean atom's volume. No moment was put on the solute.", "Its binding energy with a vacancy of Ru at 2.64 Å is 0.21 eV, so they attract. There the Al moves 0.07 Å towards the empty site. With other neighbours it is 0.20 eV for Ru at 2.70 Å. Each is counted from the solute and the vacancy in cells of their own, with every cell corrected for its strain."]}, "run_times": {"this_property": ["Choice of a supercell: 3 s on 16 vCPUs (AMD EPYC).", "r²SCAN single point, 3 runs (2 atoms, 5,184 k-points): 7 to 11 s each on 4 vCPUs (AMD EPYC), summing to 25 s.", "r²SCAN single point, 8 runs: from 37 s (48 atoms, 3×3×3 k-mesh, spin-polarised) to 7.4 min (47 atoms, 6×6×6 k-mesh) on 16 vCPUs (AMD EPYC), summing to 21 min.", "r²SCAN relaxation in a fixed cell, 8 runs (3×3×3 k-mesh): from 28 s (48 atoms, 5 steps) to 97 s (47 atoms, 5 steps) on 16 vCPUs (AMD EPYC), summing to 7.0 min.", "Together these used 7.5 vCPU-hours.", "Its runs, timed or not, include those on the perfect crystal, but not any shared ones behind its elements' energies and its competing phases."]}}